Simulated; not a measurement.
{"formula": "GaMo4S8", "space_group": "F-43m", "property": "effective masses", "method": {"name": "r²SCAN without spin–orbit coupling or phonons, as the bare bands' conductivity masses, averaged over each edge's carriers at 300 K", "program": "The DFT code and BoltzTraP2 26.3.1"}, "notes": ["The distance to the next band is the least at one k-point, among the states within 0.1 eV of the edge.", "The masses are averaged over magnetic domains.", "A density-of-states mass is that of one band with both spins which would hold as many carriers.", "The moments are held in their order, which a real crystal may have lost at 300 K. Another order, even of nearly the same energy, can halve or double a heavy mass.", "The remaining notes are on the crystal's structure and ground state.", "r²SCAN can choose the wrong magnetic order, or give one to a crystal that really has none."], "caution": "Some of these results are doubtful; see the notes after them.", "structure": {"cell": {"a": 9.791}, "sites": [["Ga", "4a", 0, 0, 0], ["Mo", "16e", 0.3984, 0.3984, 0.3984], ["S", "16e", 0.135, 0.135, 0.135], ["S", "16e", 0.6331, 0.6331, 0.6331]], "relaxed_in": "r²SCAN", "starting_structure": "a measured one from the Crystallography Open Database"}, "values": {"electron_mass_mₑ": 9.8, "electron_density_of_states_mass_mₑ": 3.6, "effective_density_of_conduction_states_at_300_K_per_cm3": 1.7e+20, "conduction_bottom_at": "Γ", "distance_to_the_next_conduction_band_of_its_spin_eV": 1.18, "distance_to_the_conduction_bottom_of_the_other_spin_eV": 1.03, "hole_mass_mₑ": 5.1, "hole_density_of_states_mass_mₑ": 5.7, "effective_density_of_valence_states_at_300_K_per_cm3": 3.4e+20, "valence_top_at": "X", "distance_to_the_next_valence_band_of_its_spin_eV": 0.03, "distance_to_the_valence_top_of_the_other_spin_eV": 0.09}, "ground_state": {"method": "r²SCAN", "program": "dft", "energy_above_hull_meV_per_atom": 0, "magnetic_order": "ferromagnetic", "kind_of_order_is_decided_in_this_method": false}, "notes_on_the_results": {"notes": ["The gap of these bands, 0.32 eV, is well under HSE06's, 1.00, but HSE06 can overstate the gaps of such compounds, so either may be the nearer.", "The real crystal may be a metal, without these band edges.", "The remaining notes are on the crystal's structure and ground state.", "The magnetic order is undecided, since the lowest states are too close to rank with confidence.", "A distortion to a lower symmetry strains the crystal by up to 1.2% and shifts atoms by up to 0.05 Å, which is averaged out in the structure that is given.", "In r²SCAN, a gap as narrow as this crystal's is often half the real one, or less."], "on_the_method": {"known_error": "We have no test on magnets or on bands as narrow as its electrons' and holes', whose masses depend strongly on the functional, and whose real carriers often hop as small polarons."}}, "run_times": {"this_property": ["r²SCAN single point with band energies, 5 runs (13 atoms, 243 k-points, spin-polarised): from 20 s (bands at 32 k-points) to 60 s (bands at 320 k-points) on 16 vCPUs (AMD EPYC), summing to 3.2 min.", "BoltzTraP2, band interpolation and Boltzmann transport (13 atoms, 6 bands, 250 irreducible k-points): 6 s on 4 vCPUs (Intel Xeon).", "Together these used 52 vCPU-minutes."]}}